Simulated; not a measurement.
{"material": "amorphous Sc₀.₈Ti₀.₂O₁.₆ on GaN", "family": "amorphous insulators on GaN and silicon carbide", "design": {"channel": "GaN", "host": "Sc", "guest": "Ti", "share": 0.2, "nitrogen": 0}, "what": "one cell of amorphous Sc₀.₈Ti₀.₂O₁.₆", "formula": "Sc32Ti8O64", "method": "Quenched from the melt with the learned potential PET-MAD, which also gave the vibrations, and relaxed with its cell in r²SCAN (our DFT code). The gap with vibrations is from one snapshot, so its difference from the gap at rest is noisy. A gap is at Γ. It passes over one filled level for every 20 anions, and up to as many empty ones that are spread over fewer than ten atoms. The optical permittivity is from r²SCAN in VASP.", "check_against_measurements": {"summary": "Barriers for holes were compared with 18 photoemission values from three groups, mostly of simple oxides on GaN. A change of insulator within one group's values was 0.63 eV off, against 1.03 eV for predicting no change, but among the metal oxides alone it was hardly better than predicting no change. Barriers for electrons failed the same check (1.6 eV off, no better than no change), and oxynitrides, the interface's own dipole and the other properties are unchecked.", "properties": {"barrier for holes": {"bar": "missed, with an error in a change of 0.63 eV, where 0.5 was allowed and predicting no change gives 1.03", "least_change_taken_as_resolved": "0.65 eV"}}, "failed": {"barrier for electrons": "an error in a change of 1.63 eV, against a bar of 0.50 and 1.60 for predicting no change"}}, "known_limit": "Against 12 measured cases on GaN and SiC, ten of this method's conduction edges were within about 0.8 eV, as often high as low. MgO's was about 3 eV too low, and that of an oxide of Al and Ti 1.5 eV too high. So a change in the barrier for electrons between insulators was no better than predicting none.", "caveats": ["By our own rule, a cell is partly crystallised if its cations' strongest Bragg peak is over half a perfect crystal's. Glassy ones have 0.15 to 0.4 of it, and some lie between.", "The hybrid's gaps of these glasses can miss those of real films by about 2 eV either way. Silica's is 9.9 eV against a measured 8.9 (Afanas'ev and Stesmans, 2000), and MgO's barriers on GaN are 2.3 eV for holes and 0.1 for electrons, against a measured 1.2 and 2.8 (Supardan and colleagues, 2019)."], "quench_ps": 14.7, "partly_crystallised": false, "density_g_cm3": 3.629, "optical_permittivity_zz": 4.372, "gap_ev": {"r2scan": 3.924, "hse06": 5.2, "dielectric_dependent_pbe0": 5.759, "dielectric_dependent_pbe0_with_vibrations": 5.336}, "cations": {"Sc": {"anions_around": 6.031, "median_bond_angstrom": 2.117}, "Ti": {"anions_around": 5.375, "median_bond_angstrom": 1.898}}, "largest_force_left_ev_angstrom": 0.043, "structure_from_learned_potential": {"lattice_angstrom": [[10.974, 0.0, 0.0], [0.0, 10.974, 0.0], [0.0, 0.0, 10.974]], "sites_fractional": [["Sc", 0.9757, 0.5117, 0.2212], ["O", 0.3755, 0.2061, 0.6782], ["O", 0.8521, 0.1101, 0.5139], ["Sc", 0.0307, 0.1482, 0.984], ["Ti", 0.1159, 0.2324, 0.2397], ["O", 0.7633, 0.725, 0.9461], ["O", 0.5491, 0.1647, 0.8603], ["Ti", 0.2846, 0.8958, 0.5732], ["O", 0.6739, 0.9762, 0.3787], ["O", 0.0958, 0.606, 0.0947], ["O", 0.3146, 0.6142, 0.4756], ["Ti", 0.8167, 0.2307, 0.1862], ["O", 0.7486, 0.3253, 0.4717], ["O", 0.2695, 0.7414, 0.9612], ["Sc", 0.9668, 0.6637, 0.9614], ["Sc", 0.4043, 0.2594, 0.2798], ["Ti", 0.2258, 0.6187, 0.6154], ["O", 0.5027, 0.3182, 0.1352], ["Sc", 0.4463, 0.3968, 0.5176], ["Sc", 0.2704, 0.146, 0.8225], ["O", 0.3452, 0.6357, 0.2069], ["Sc", 0.4669, 0.4942, 0.1394], ["Sc", 0.7227, 0.4949, 0.3837], ["O", 0.2634, 0.3622, 0.5076], ["O", 0.1691, 0.9011, 0.4562], ["O", 0.444, 0.8036, 0.5966], ["O", 0.5995, 0.582, 0.253], ["Sc", 0.2232, 0.4768, 0.3598], ["O", 0.9836, 0.7635, 0.8064], ["O", 0.4146, 0.4468, 0.3307], ["O", 0.558, 0.5525, 0.5064], ["O", 0.7554, 0.278, 0.0338], ["Sc", 0.7203, 0.6497, 0.129], ["Sc", 0.8784, 0.3937, 0.9506], ["O", 0.0624, 0.3723, 0.3442], ["Ti", 0.6629, 0.6155, 0.8591], ["O", 0.7949, 0.9739, 0.8385], ["O", 0.2432, 0.1592, 0.3386], ["Sc", 0.2581, 0.1754, 0.5275], ["Sc", 0.0843, 0.418, 0.7299], ["O", 0.8892, 0.0645, 0.0727], ["Sc", 0.9553, 0.6397, 0.4762], ["Sc", 0.3061, 0.9739, 0.2961], ["Sc", 0.0221, 0.9455, 0.1715], ["Ti", 0.5483, 0.1972, 0.697], ["O", 0.9565, 0.824, 0.0565], ["Sc", 0.4635, 0.6629, 0.3565], ["O", 0.5681, 0.3591, 0.6563], ["O", 0.8374, 0.6361, 0.3085], ["Sc", 0.9955, 0.9802, 0.4875], ["Sc", 0.9155, 0.1504, 0.688], ["Sc", 0.7376, 0.1416, 0.9005], ["Sc", 0.5959, 0.9797, 0.2118], ["O", 0.6882, 0.1625, 0.254], ["O", 0.2427, 0.3503, 0.1965], ["O", 0.5888, 0.0689, 0.5926], ["O", 0.6341, 0.7624, 0.4685], ["O", 0.8916, 0.8076, 0.5266], ["O", 0.0093, 0.4969, 0.868], ["O", 0.0808, 0.602, 0.3443], ["O", 0.7509, 0.4799, 0.8258], ["O", 0.6376, 0.0292, 0.0392], ["O", 0.8619, 0.5428, 0.0669], ["O", 0.37, 0.0121, 0.4773], ["O", 0.4973, 0.2418, 0.4351], ["O", 0.9134, 0.2199, 0.8653], ["O", 0.3437, 0.4846, 0.9955], ["Sc", 0.2192, 0.3571, 0.0087], ["O", 0.0768, 0.157, 0.5368], ["O", 0.0761, 0.56, 0.5961], ["Ti", 0.5728, 0.687, 0.6105], ["Ti", 0.224, 0.7111, 0.1184], ["O", 0.4353, 0.0784, 0.1984], ["O", 0.1556, 0.2842, 0.8389], ["O", 0.8272, 0.3866, 0.2584], ["O", 0.0309, 0.3172, 0.08], ["O", 0.2635, 0.521, 0.7424], ["O", 0.2161, 0.7701, 0.681], ["O", 0.9867, 0.9718, 0.6795], ["O", 0.5789, 0.5878, 0.0074], ["O", 0.9547, 0.1772, 0.2875], ["O", 0.3253, 0.206, 0.9835], ["Sc", 0.7573, 0.3922, 0.6494], ["Sc", 0.1142, 0.8924, 0.7891], ["O", 0.9426, 0.3329, 0.6396], ["O", 0.7358, 0.2122, 0.7212], ["O", 0.1947, 0.8588, 0.1931], ["O", 0.7112, 0.8291, 0.1783], ["Sc", 0.6789, 0.1564, 0.4476], ["O", 0.8187, 0.5366, 0.5338], ["Sc", 0.9413, 0.2751, 0.4516], ["Sc", 0.8505, 0.8419, 0.7167], ["Sc", 0.3607, 0.6095, 0.8736], ["Sc", 0.7843, 0.824, 0.361], ["O", 0.1376, 0.0312, 0.8972], ["O", 0.5114, 0.6203, 0.7684], ["O", 0.7048, 0.7189, 0.709], ["O", 0.936, 0.9185, 0.3228], ["Sc", 0.7912, 0.9057, 0.0129], ["O", 0.4552, 0.8551, 0.3152], ["O", 0.2426, 0.0058, 0.6852], ["Sc", 0.5353, 0.9257, 0.4857], ["Sc", 0.4946, 0.169, 0.0378], ["O", 0.1285, 0.0972, 0.1412]]}, "structure_after_r2scan": {"lattice_angstrom": [[10.823, 0.376, -0.043], [0.376, 10.773, -0.118], [-0.043, -0.118, 11.184]], "sites_fractional": [["Sc", 0.9647, 0.5105, 0.2277], ["O", 0.373, 0.2064, 0.6717], ["O", 0.8581, 0.1013, 0.5193], ["Sc", 0.0416, 0.1414, 0.9856], ["Ti", 0.1191, 0.2394, 0.2296], ["O", 0.7713, 0.7284, 0.9509], ["O", 0.5433, 0.1675, 0.854], ["Ti", 0.3001, 0.8789, 0.5933], ["O", 0.6721, 0.9812, 0.3755], ["O", 0.0993, 0.5929, 0.1076], ["O", 0.3009, 0.6055, 0.4805], ["Ti", 0.8133, 0.2291, 0.181], ["O", 0.7582, 0.3255, 0.4679], ["O", 0.237, 0.7499, 0.9567], ["Sc", 0.9735, 0.6618, 0.9698], ["Sc", 0.4055, 0.2747, 0.2717], ["Ti", 0.2043, 0.6399, 0.6091], ["O", 0.5007, 0.3302, 0.1292], ["Sc", 0.4307, 0.41, 0.5188], ["Sc", 0.2814, 0.1467, 0.823], ["O", 0.3449, 0.6483, 0.1902], ["Sc", 0.4634, 0.5093, 0.1099], ["Sc", 0.708, 0.4922, 0.3771], ["O", 0.2502, 0.3619, 0.5057], ["O", 0.1562, 0.8169, 0.5378], ["O", 0.4599, 0.7961, 0.5816], ["O", 0.5898, 0.5815, 0.2438], ["Sc", 0.2065, 0.4737, 0.3643], ["O", 0.0, 0.7572, 0.8181], ["O", 0.3993, 0.4578, 0.3298], ["O", 0.547, 0.5534, 0.4862], ["O", 0.7525, 0.2847, 0.0306], ["Sc", 0.7122, 0.6528, 0.1261], ["Sc", 0.8798, 0.392, 0.953], ["O", 0.0518, 0.3652, 0.3443], ["Ti", 0.6669, 0.6248, 0.8531], ["O", 0.7987, 0.9722, 0.8476], ["O", 0.2519, 0.1711, 0.3315], ["Sc", 0.2655, 0.1729, 0.5186], ["Sc", 0.0896, 0.423, 0.7259], ["O", 0.8936, 0.0695, 0.0727], ["Sc", 0.9311, 0.6309, 0.4895], ["Sc", 0.311, 0.9887, 0.2696], ["Sc", 0.0173, 0.9611, 0.1885], ["Ti", 0.5457, 0.1978, 0.6923], ["O", 0.9745, 0.8261, 0.0682], ["Sc", 0.4454, 0.6518, 0.3491], ["O", 0.5637, 0.3597, 0.6452], ["O", 0.8245, 0.6286, 0.3173], ["Sc", 0.004, 0.9538, 0.5089], ["Sc", 0.9247, 0.1497, 0.6936], ["Sc", 0.7375, 0.1454, 0.8982], ["Sc", 0.6002, 0.989, 0.2074], ["O", 0.6887, 0.167, 0.2555], ["O", 0.2322, 0.3617, 0.1907], ["O", 0.5832, 0.0682, 0.5835], ["O", 0.6503, 0.766, 0.4652], ["O", 0.8864, 0.8074, 0.5373], ["O", 0.0314, 0.4869, 0.8876], ["O", 0.0611, 0.5997, 0.3599], ["O", 0.761, 0.481, 0.8224], ["O", 0.6429, 0.0376, 0.038], ["O", 0.863, 0.5446, 0.0713], ["O", 0.3374, 0.9884, 0.4677], ["O", 0.4915, 0.2464, 0.4302], ["O", 0.9158, 0.2151, 0.8679], ["O", 0.3348, 0.499, 0.9745], ["Sc", 0.198, 0.3855, 0.998], ["O", 0.0889, 0.1319, 0.5288], ["O", 0.0527, 0.575, 0.6133], ["Ti", 0.6084, 0.6782, 0.594], ["Ti", 0.2085, 0.7183, 0.1141], ["O", 0.4363, 0.0912, 0.1839], ["O", 0.1519, 0.2802, 0.8262], ["O", 0.8184, 0.3874, 0.2505], ["O", 0.0275, 0.3138, 0.0788], ["O", 0.2598, 0.5172, 0.72], ["O", 0.2711, 0.751, 0.7231], ["O", 0.9963, 0.9682, 0.6964], ["O", 0.5801, 0.6014, 0.9998], ["O", 0.9592, 0.1667, 0.2786], ["O", 0.316, 0.2232, 0.983], ["Sc", 0.7531, 0.389, 0.6475], ["Sc", 0.1404, 0.8747, 0.8135], ["O", 0.9466, 0.3311, 0.6358], ["O", 0.737, 0.2089, 0.7195], ["O", 0.1913, 0.8606, 0.2112], ["O", 0.7239, 0.8345, 0.1784], ["Sc", 0.6792, 0.1578, 0.4488], ["O", 0.7719, 0.5536, 0.5495], ["Sc", 0.949, 0.2509, 0.4514], ["Sc", 0.863, 0.8419, 0.7283], ["Sc", 0.3519, 0.6189, 0.8419], ["Sc", 0.7914, 0.8288, 0.3583], ["O", 0.1599, 0.0281, 0.9039], ["O", 0.523, 0.6191, 0.7579], ["O", 0.7126, 0.7287, 0.7185], ["O", 0.9489, 0.9102, 0.3393], ["Sc", 0.7996, 0.9071, 0.0162], ["O", 0.4652, 0.8678, 0.2989], ["O", 0.2652, 0.9919, 0.7049], ["Sc", 0.5293, 0.9244, 0.4707], ["Sc", 0.4901, 0.1801, 0.03], ["O", 0.1437, 0.0896, 0.144]]}, "run_times": ["r²SCAN and HSE06 on the channel's crystal in our DFT code (4 atoms): 11 s on 16 vCPUs (Intel Xeon).", "melt, quench and vibrations of the glass with PET-MAD, 6 runs (104 atoms): 1,713 to 5,032 s each on 4 vCPUs (AMD EPYC).", "r²SCAN relaxation of the glass in our DFT code, 6 runs (104 atoms): 136 to 363 s each on 16 vCPUs (AMD EPYC).", "levels of the glass in our DFT code, once with HSE06 and twice with dielectric-dependent PBE0, 6 runs (104 atoms): 237 to 515 s each on 16 vCPUs (AMD EPYC, Intel Xeon).", "melt and quench of the insulator on the channel with PET-MAD, 10 runs (294 atoms): 732 to 5,197 s each on 16 vCPUs (AMD EPYC, Intel Xeon).", "r²SCAN relaxation of the stack in our DFT code, 10 runs (384 atoms): 395 to 773 s each on 16 vCPUs (AMD EPYC, Intel Xeon)."]}